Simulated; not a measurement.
{"formula": "La6SnSe3S2", "space_group": "C2/m", "property": "orbital make-up of the electronic states", "method": {"name": "r²SCAN+rVV10, with Löwdin's projections of the states", "program": "our DFT code", "known_error": "In our tests on 61 crystals, our DFT code and VASP agreed within 0.05 eV on a centre and 1 point on a share nine times in ten, but another choice of orbitals often changes a share by 10 to 60% of itself, and typically moves a centre by 0.1 eV, or by 0.3 for an early metal's d and 0.7 for a metal's p."}, "notes": ["Our DFT code projects the states on free atoms' orbitals, made orthogonal by Löwdin's method, and our own script averages over energy, so counts and shares are approximate.", "A shell's centre is the mean energy of the middle 80% of its filled states, over all its element's atoms, and its marks are the means around their 10% and 90% points. Its count includes its share of the bonds, so a formally empty shell has one too.", "Energies are from the Fermi level, and states are counted down to −12 eV, or −17 for La 5d, Sn 5s, Sn 5p, Se 4p and S 3p. A shell may have gaps between its marks, so its centre is a mean and needn't be a level. Weight in a distant band can pull a mark far out, and the centre too.", "Densities of states are of both spins, and are converged to about 5%, except beside narrow peaks and in dips. Those at the Fermi level are averaged over about 0.1 eV, so beside a steep edge they take in its tail.", "The rest of the states lies in shells that aren't named, such as most elements' outer s, or in no orbital, as between the atoms. Most metals' empty p shells aren't projected on, so their neighbours' counts and shares take in part of that weight.", "The d shell of La is wide enough to take in part of the neighbours' states, so its weight in the filled states and at the Fermi level can be too high.", "The f shell of La is empty in the free atom, so its count is mixed in from other states, and its weight in the filled states and at the Fermi level depends much on the projection.", "These states are calculated without spin–orbit coupling, which would split Se 4p and Sn 5p."], "structure": {"cell": {"a": 18.842, "b": 4.322, "c": 8.629, "beta": 103.59}, "sites": [["La", "4i", 0.1697, 0, 0.0956], ["La", "4i", 0.1704, 0, 0.5755], ["La", "4i", 0.4954, 0, 0.7405], ["Sn", "2a", 0, 0, 0], ["Se", "2c", 0, 0, 0.5], ["Se", "4i", 0.3355, 0, 0.1691], ["S", "4i", 0.3313, 0, 0.6637]], "relaxed_in": "r²SCAN+rVV10", "starting_structure": "a calculated one from the Alexandria database"}, "values": {"filled_shells": {"La 5d": {"electrons_per_atom": 2.1, "centre_eV": null, "lower_mark_eV": null, "upper_mark_eV": -0.4}, "La 4f": {"electrons_per_atom": 0.2, "centre_eV": -2.18, "lower_mark_eV": -4.7, "upper_mark_eV": -0.1}, "Sn 5s": {"electrons_per_atom": 1.3, "centre_eV": -6.98, "lower_mark_eV": -7.2, "upper_mark_eV": -5.7}, "Sn 5p": {"electrons_per_atom": 2.9, "centre_eV": -1.42, "lower_mark_eV": -2.3, "upper_mark_eV": -0.7}, "Se 4p": {"electrons_per_atom": 4.5, "centre_eV": -4.22, "lower_mark_eV": -5.0, "upper_mark_eV": -3.7}, "S 3p": {"electrons_per_atom": 4.5, "centre_eV": -4.59, "lower_mark_eV": -5.2, "upper_mark_eV": -3.9}}, "states_at_the_fermi_level_per_eV_per_atom": 0.44, "mean_states_per_eV_per_atom_in_ranges_from_the_fermi_level": {"−1.5 to 0 eV": 0.41, "−0.3 to 0 eV": 0.43, "0 to 0.3 eV": 0.52, "0 to 1.5 eV": 1.14}, "shares_at_the_fermi_level_percent": {"La 5d": 71, "La 4f": 16, "Se 4p": 3, "Sn 5p": 3, "S 3p": 2, "the rest": 5}, "states_at_the_fermi_level_per_eV_per_atom_of_its_element": {"La 5d": 0.63, "La 4f": 0.14, "Sn 5s": 0.002, "Sn 5p": 0.18, "Se 4p": 0.061, "S 3p": 0.046}}, "ground_state": {"method": "r²SCAN+rVV10", "program": "our DFT code", "energy_above_hull_meV_per_atom": 37, "magnetic_order": "none"}, "notes_on_the_results": {"notes": ["Part of La 5d lies far down, among the s bands, which pull its lower mark down to −8.5 eV, and can pull its centre too, which comes out at −3.03 eV, so neither is given as a value.", "Within 1.5 eV of the Fermi level the density of states, per eV and atom and averaged over about 0.1 eV, is highest (4.62) at the upper end of that range. Within 1.5 eV of the Fermi level it is lowest (0.25) at −0.90 eV."]}, "run_times": {"this_property": ["Our DFT code, r²SCAN+rVV10 single point with density of states (12 atoms, 405 k-points, 2,048-point k-mesh for the density of states): 2.1 min on 16 vCPUs (AMD EPYC)."]}}